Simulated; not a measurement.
{"material": "amorphous Al₀.₇Mg₀.₃O₁.₃₅ on GaAs", "family": "amorphous insulators on silicon, germanium and other cubic channels", "design": {"channel": "GaAs", "host": "Al", "guest": "Mg", "share": 0.3, "nitrogen": 0}, "what": "one periodic stack of amorphous Al₀.₇Mg₀.₃O₁.₃₅ and GaAs(001), with two interfaces", "formula": "Al46Ga48Mg20As40O101", "method": "A stack is periodic, with two abrupt interfaces on GaAs(001), and has no native oxide, interlayer, hydrogen or fixed charge. Both of the channel's faces end in Ga. The insulator has just enough extra anions to take the electrons of the faces' cut bonds. The insulator was melted and quenched between the faces by the learned potential PET-MAD, with every mass set to 25 u, under restraints that keep the channel whole, its back bonds free of anions, the anions apart and the film unpolarised. Then r²SCAN relaxed it for up to about eight steps at one k-point, with the channel's inner planes held, and lined up the two sides by the potentials at their atoms. The insulator's edges are medians over 6 cells of the glass alone, which PET-MAD quenched and r²SCAN relaxed. They are from PBE0 with 1/ε∞ of exact exchange, in one snapshot of PET-MAD's zero-point and 300 K vibrations. The channel's edges are HSE06's at r²SCAN's lattice, with the valence edge raised as spin–orbit coupling raises r²SCAN's. The code is our DFT code, but for the channel's lattice and spin–orbit shift and the glass's ε∞, which are VASP's.", "check_against_measurements": {"summary": "This method failed its check, against internal photoemission from one group on 12 channels and photoemission from seven groups on silicon. Between channels, a change in the insulator's conduction edge over the channel's valence edge was 0.68 eV off (root mean square), where 0.5 was allowed and predicting no change gives 0.70. A change of insulator was 0.69 eV off for electrons, against 0.64, and 0.87 for holes, against 0.92. Without silica, both were about twice as far off as predicting no change. Against internal photoemission, the conduction edges of insulators other than silica lay 0.5 eV too low on silicon, on average, and 0.5 eV too high on germanium. Barriers for holes were 0.7 eV too high on average, and Al₂O₃'s and HfO₂'s on silicon 0.9 to 2.3 eV too high. Nine of the alloy channels weren't compared, SiGe among them. The channel's gap, which the barrier for electrons subtracts, is unchecked, as are the density, the permittivity and the bonds.", "properties": {}}, "caveats": ["The potential feels no long-range field, and it sets where the ions near the interface end up, and so the interface's dipole. Melting eight pairs again in r²SCAN moved their mean barriers by up to 0.7 eV, and the standard errors leave that out.", "A stack has a gap if r²SCAN gives it over 0.3 eV at its one k-point. The others are averaged in, and the mean is unsound if they are the majority.", "By our own rule, a cell is partly crystallised if its cations' strongest Bragg peak is over half a perfect crystal's. Glassy ones have 0.15 to 0.4 of it, and some lie between.", "The hybrid's gaps of these glasses can miss those of real films by about 2 eV either way. Silica's is 9.9 eV against a measured 8.9 (Afanas'ev and Stesmans, 2000)."], "against_photoemission": "This very pair wasn't compared. In the check's Al₂O₃ on GaAs, the insulator's conduction edge over the channel's valence edge is 0.12 eV below one group's measured value, and the barrier for holes is 1.19 eV above what follows from that group's gap of the insulator. This design may miss by another amount.", "this_stack": {"electron_barrier_ev": 1.96, "hole_barrier_ev": 3.764, "r2scan_gap_at_one_k_point_ev": 1.701}, "mean_of_all_stacks": {"electron_barrier_ev": 2.121, "hole_barrier_ev": 3.603, "percent_with_a_gap": 100.0}, "partly_crystallised": false, "strongest_bragg_peak_of_the_cations": 0.143, "mean_atom_of_the_channel_faces": {"bonds_to_insulator_anions": 2.062, "bonds_to_insulator_cations": 0.25, "bonds_along_the_face": 0.0, "share_with_under_four_bonds": 0.0}, "largest_force_left_ev_angstrom": 0.37, "quench_ps": 13.8, "structure_from_learned_potential": {"lattice_angstrom": [[11.336, 0.0, 0.0], [0.0, 11.336, 0.0], [0.0, 0.0, 31.526]], "sites_fractional": [["Ga", 0.9967, 0.026, 0.4452], ["Ga", 0.2099, 0.2234, 0.4453], ["Ga", 0.0339, 0.5499, 0.467], ["Ga", 0.2637, 0.7402, 0.4466], ["Ga", 0.5269, 0.0414, 0.4459], ["Ga", 0.7521, 0.2321, 0.4574], ["Ga", 0.4813, 0.5038, 0.446], ["Ga", 0.7793, 0.816, 0.4534], ["As", 0.1159, 0.3892, 0.4081], ["As", 0.3699, 0.1297, 0.4028], ["As", 0.1313, 0.8826, 0.4093], ["As", 0.3728, 0.6234, 0.3968], ["As", 0.6258, 0.3709, 0.4114], ["As", 0.8709, 0.139, 0.4005], ["As", 0.6267, 0.8875, 0.4046], ["As", 0.8835, 0.6431, 0.4149], ["Ga", 0.005, 0.2607, 0.3592], ["Ga", 0.2521, 0.9985, 0.3593], ["Ga", 0.0024, 0.7525, 0.3627], ["Ga", 0.2438, 0.4929, 0.358], ["Ga", 0.5036, 0.2555, 0.3605], ["Ga", 0.7517, 0.0042, 0.3578], ["Ga", 0.505, 0.7538, 0.3583], ["Ga", 0.7522, 0.5048, 0.3655], ["As", 0.125, 0.125, 0.3146], ["As", 0.375, 0.375, 0.3146], ["As", 0.125, 0.625, 0.3146], ["As", 0.375, 0.875, 0.3146], ["As", 0.625, 0.125, 0.3146], ["As", 0.875, 0.375, 0.3146], ["As", 0.625, 0.625, 0.3146], ["As", 0.875, 0.875, 0.3146], ["Ga", 0.0, 0.0, 0.2697], ["Ga", 0.25, 0.25, 0.2697], ["Ga", 0.0, 0.5, 0.2697], ["Ga", 0.25, 0.75, 0.2697], ["Ga", 0.5, 0.0, 0.2697], ["Ga", 0.75, 0.25, 0.2697], ["Ga", 0.5, 0.5, 0.2697], ["Ga", 0.75, 0.75, 0.2697], ["As", 0.125, 0.375, 0.2247], ["As", 0.375, 0.125, 0.2247], ["As", 0.125, 0.875, 0.2247], ["As", 0.375, 0.625, 0.2247], ["As", 0.625, 0.375, 0.2247], ["As", 0.875, 0.125, 0.2247], ["As", 0.625, 0.875, 0.2247], ["As", 0.875, 0.625, 0.2247], ["Ga", 0.0, 0.25, 0.1798], ["Ga", 0.25, 0.0, 0.1798], ["Ga", 0.0, 0.75, 0.1798], ["Ga", 0.25, 0.5, 0.1798], ["Ga", 0.5, 0.25, 0.1798], ["Ga", 0.75, 0.0, 0.1798], ["Ga", 0.5, 0.75, 0.1798], ["Ga", 0.75, 0.5, 0.1798], ["As", 0.125, 0.125, 0.1348], ["As", 0.375, 0.375, 0.1348], ["As", 0.125, 0.625, 0.1348], ["As", 0.375, 0.875, 0.1348], ["As", 0.625, 0.125, 0.1348], ["As", 0.875, 0.375, 0.1348], ["As", 0.625, 0.625, 0.1348], ["As", 0.875, 0.875, 0.1348], ["Ga", 0.9968, 0.0085, 0.0892], ["Ga", 0.2508, 0.2445, 0.0879], ["Ga", 0.0012, 0.4984, 0.0917], ["Ga", 0.2524, 0.7546, 0.0887], ["Ga", 0.5067, 0.9904, 0.0876], ["Ga", 0.7474, 0.2462, 0.0876], ["Ga", 0.4986, 0.4983, 0.0904], ["Ga", 0.7488, 0.7508, 0.0907], ["As", 0.1214, 0.3781, 0.0444], ["As", 0.3698, 0.1013, 0.0423], ["As", 0.1215, 0.8859, 0.0454], ["As", 0.3829, 0.6269, 0.0449], ["As", 0.6137, 0.3667, 0.0439], ["As", 0.877, 0.1263, 0.0383], ["As", 0.6393, 0.8655, 0.0379], ["As", 0.8705, 0.6193, 0.0496], ["Ga", 0.9763, 0.2865, 0.996], ["Ga", 0.2528, 0.9733, 0.99], ["Ga", 0.9954, 0.7485, 0.0089], ["Ga", 0.2171, 0.5377, 0.0056], ["Ga", 0.4731, 0.2434, 0.0005], ["Ga", 0.79, 0.9689, 0.9914], ["Ga", 0.5541, 0.6929, 0.9987], ["Ga", 0.7567, 0.4871, 0.0045], ["O", 0.3379, 0.5755, 0.6397], ["O", 0.0272, 0.617, 0.7296], ["O", 0.9493, 0.6033, 0.5159], ["O", 0.2893, 0.8327, 0.9653], ["O", 0.6445, 0.1218, 0.4779], ["O", 0.486, 0.8868, 0.8116], ["O", 0.8004, 0.5901, 0.7512], ["O", 0.5629, 0.4379, 0.6553], ["O", 0.9157, 0.5819, 0.8303], ["O", 0.7193, 0.0042, 0.5524], ["O", 0.1935, 0.4925, 0.5708], ["Al", 0.0293, 0.2582, 0.8902], ["Al", 0.4532, 0.7675, 0.8441], ["O", 0.6361, 0.531, 0.8168], ["O", 0.1574, 0.5072, 0.8004], ["Al", 0.3482, 0.4127, 0.9325], ["Al", 0.3147, 0.6842, 0.6832], ["Al", 0.3407, 0.3512, 0.7416], ["Al", 0.5959, 0.3144, 0.9161], ["Al", 0.3265, 0.2037, 0.6611], ["Mg", 0.0692, 0.7989, 0.563], ["O", 0.4292, 0.777, 0.699], ["Al", 0.9014, 0.679, 0.6252], ["O", 0.8189, 0.3686, 0.8116], ["O", 0.496, 0.6692, 0.5474], ["Mg", 0.9007, 0.9574, 0.6806], ["O", 0.4434, 0.4563, 0.7549], ["Al", 0.7845, 0.517, 0.8023], ["O", 0.4152, 0.2778, 0.6989], ["Al", 0.0559, 0.0311, 0.8479], ["Al", 0.166, 0.7854, 0.8599], ["O", 0.3576, 0.1119, 0.8447], ["O", 0.8637, 0.3921, 0.9731], ["Al", 0.3064, 0.0218, 0.8855], ["O", 0.2964, 0.2441, 0.4942], ["O", 0.0699, 0.2478, 0.9471], ["Al", 0.752, 0.7543, 0.7469], ["O", 0.1869, 0.185, 0.6832], ["Al", 0.1616, 0.5546, 0.746], ["O", 0.0791, 0.7849, 0.9072], ["O", 0.9509, 0.9968, 0.8912], ["Al", 0.3608, 0.0931, 0.7879], ["O", 0.2123, 0.4247, 0.7225], ["O", 0.9462, 0.7973, 0.6544], ["O", 0.3311, 0.7754, 0.8822], ["O", 0.387, 0.7756, 0.4868], ["O", 0.4406, 0.9656, 0.9095], ["O", 0.8259, 0.0187, 0.6279], ["O", 0.4867, 0.4355, 0.5759], ["O", 0.5965, 0.9266, 0.6545], ["Mg", 0.5666, 0.2814, 0.5843], ["Mg", 0.7986, 0.686, 0.5392], ["O", 0.87, 0.2561, 0.6386], ["O", 0.3299, 0.3061, 0.9764], ["Mg", 0.286, 0.2731, 0.8408], ["O", 0.7021, 0.9751, 0.8637], ["O", 0.6483, 0.2032, 0.879], ["O", 0.8785, 0.9454, 0.4764], ["Al", 0.0562, 0.5226, 0.8451], ["Mg", 0.1929, 0.6832, 0.9358], ["O", 0.7321, 0.2537, 0.5724], ["O", 0.0977, 0.9136, 0.7008], ["O", 0.3053, 0.2393, 0.7782], ["O", 0.7424, 0.0312, 0.941], ["O", 0.2608, 0.03, 0.5445], ["Al", 0.905, 0.5346, 0.7142], ["O", 0.2502, 0.677, 0.734], ["O", 0.5872, 0.7315, 0.8697], ["O", 0.017, 0.412, 0.8811], ["Mg", 0.2521, 0.3998, 0.5139], ["O", 0.9704, 0.0091, 0.804], ["O", 0.7222, 0.0692, 0.7809], ["Al", 0.5777, 0.0521, 0.5356], ["O", 0.3838, 0.4435, 0.8378], ["Al", 0.5612, 0.2933, 0.6798], ["Al", 0.71, 0.8211, 0.8576], ["O", 0.5904, 0.3021, 0.8056], ["O", 0.6646, 0.5873, 0.9726], ["Mg", 0.1191, 0.0721, 0.5754], ["Al", 0.9464, 0.8555, 0.9161], ["O", 0.9407, 0.1088, 0.5516], ["O", 0.5007, 0.7188, 0.9453], ["O", 0.7729, 0.7724, 0.8067], ["O", 0.9149, 0.4264, 0.5783], ["O", 0.863, 0.5461, 0.6566], ["O", 0.1045, 0.9249, 0.6045], ["Al", 0.4253, 0.4518, 0.6259], ["Mg", 0.7167, 0.8952, 0.6065], ["O", 0.3655, 0.684, 0.8089], ["O", 0.4894, 0.1808, 0.5459], ["O", 0.1006, 0.6434, 0.9861], ["Mg", 0.0426, 0.8005, 0.7465], ["Al", 0.5943, 0.9691, 0.7849], ["O", 0.4955, 0.4327, 0.9215], ["O", 0.0351, 0.6377, 0.5947], ["Mg", 0.3553, 0.886, 0.5527], ["Al", 0.4044, 0.8258, 0.9292], ["O", 0.6673, 0.2569, 0.7178], ["Mg", 0.5839, 0.0612, 0.9104], ["Al", 0.5755, 0.824, 0.6945], ["Al", 0.7931, 0.3749, 0.5455], ["O", 0.3194, 0.3253, 0.623], ["O", 0.1211, 0.2495, 0.5649], ["O", 0.1766, 0.615, 0.8666], ["Al", 0.2254, 0.2253, 0.9443], ["O", 0.3595, 0.053, 0.655], ["Al", 0.0114, 0.2473, 0.5185], ["Al", 0.1768, 0.3534, 0.6013], ["Mg", 0.2241, 0.0266, 0.706], ["O", 0.628, 0.8627, 0.7459], ["O", 0.1816, 0.6261, 0.4795], ["O", 0.2965, 0.9762, 0.7592], ["O", 0.897, 0.0926, 0.7192], ["Al", 0.5415, 0.7327, 0.4986], ["O", 0.2421, 0.7372, 0.5646], ["O", 0.7029, 0.4155, 0.8931], ["O", 0.9059, 0.8352, 0.5517], ["Al", 0.927, 0.3997, 0.6371], ["Mg", 0.3611, 0.8086, 0.7608], ["Al", 0.5142, 0.4452, 0.8029], ["Al", 0.6273, 0.1949, 0.7672], ["O", 0.1142, 0.174, 0.8567], ["Al", 0.8098, 0.0757, 0.8921], ["Al", 0.5427, 0.5228, 0.5333], ["O", 0.2659, 0.3138, 0.9007], ["Al", 0.9126, 0.7376, 0.8309], ["O", 0.3996, 0.4861, 0.4994], ["O", 0.8487, 0.7779, 0.8815], ["O", 0.9323, 0.3831, 0.7052], ["O", 0.1872, 0.9449, 0.8584], ["O", 0.906, 0.8522, 0.9708], ["O", 0.073, 0.1534, 0.4756], ["O", 0.6969, 0.4915, 0.5386], ["Al", 0.4995, 0.0319, 0.6316], ["Mg", 0.5903, 0.5858, 0.913], ["O", 0.2462, 0.0726, 0.9384], ["Al", 0.2073, 0.6327, 0.6059], ["O", 0.5823, 0.5975, 0.4757], ["Mg", 0.6809, 0.5884, 0.6499], ["Mg", 0.3248, 0.6407, 0.5228], ["Mg", 0.0974, 0.3226, 0.6966], ["O", 0.7591, 0.6986, 0.6027], ["Mg", 0.862, 0.3971, 0.9112], ["Al", 0.7084, 0.3171, 0.8447], ["O", 0.8574, 0.2967, 0.5003], ["Al", 0.2882, 0.5613, 0.8284], ["O", 0.8709, 0.862, 0.7393], ["O", 0.5492, 0.1875, 0.6373], ["O", 0.0578, 0.7743, 0.815], ["O", 0.4588, 0.0059, 0.4981], ["Mg", 0.8345, 0.2358, 0.6999], ["Al", 0.8612, 0.9722, 0.533], ["Al", 0.8291, 0.1495, 0.5987], ["O", 0.6833, 0.711, 0.6934], ["O", 0.07, 0.4077, 0.5078], ["O", 0.0814, 0.4, 0.6401], ["O", 0.5009, 0.967, 0.5795], ["Al", 0.3619, 0.125, 0.5216], ["O", 0.1954, 0.7303, 0.6505], ["O", 0.2749, 0.5358, 0.9501], ["Al", 0.8665, 0.0134, 0.7648], ["O", 0.5087, 0.0934, 0.7683], ["Al", 0.0269, 0.5154, 0.5532], ["Al", 0.0942, 0.8473, 0.6513], ["O", 0.8769, 0.2216, 0.8908], ["O", 0.5507, 0.2047, 0.9518], ["O", 0.6892, 0.7884, 0.5022]]}, "structure_after_r2scan": {"lattice_angstrom": [[11.336, 0.0, 0.0], [0.0, 11.336, 0.0], [0.0, 0.0, 31.526]], "sites_fractional": [["Ga", 0.9934, 0.017, 0.4451], ["Ga", 0.2064, 0.2221, 0.4481], ["Ga", 0.031, 0.534, 0.4682], ["Ga", 0.2628, 0.7332, 0.4483], ["Ga", 0.5264, 0.0374, 0.4457], ["Ga", 0.7509, 0.2214, 0.4572], ["Ga", 0.4893, 0.4942, 0.4459], ["Ga", 0.773, 0.8081, 0.4523], ["As", 0.1161, 0.3861, 0.4091], ["As", 0.3688, 0.1303, 0.4037], ["As", 0.1328, 0.8784, 0.4101], ["As", 0.377, 0.6197, 0.3986], ["As", 0.6295, 0.3646, 0.4104], ["As", 0.8709, 0.1334, 0.4002], ["As", 0.625, 0.886, 0.4036], ["As", 0.8821, 0.6385, 0.4152], ["Ga", 0.004, 0.2594, 0.3597], ["Ga", 0.2518, 0.9983, 0.3599], ["Ga", 0.0012, 0.7503, 0.3633], ["Ga", 0.2443, 0.4928, 0.359], ["Ga", 0.5019, 0.2535, 0.3603], ["Ga", 0.7507, 0.0025, 0.3574], ["Ga", 0.5037, 0.7524, 0.3586], ["Ga", 0.7537, 0.5051, 0.3655], ["As", 0.125, 0.125, 0.3146], ["As", 0.375, 0.375, 0.3146], ["As", 0.125, 0.625, 0.3146], ["As", 0.375, 0.875, 0.3146], ["As", 0.625, 0.125, 0.3146], ["As", 0.875, 0.375, 0.3146], ["As", 0.625, 0.625, 0.3146], ["As", 0.875, 0.875, 0.3146], ["Ga", 0.0, 0.0, 0.2697], ["Ga", 0.25, 0.25, 0.2697], ["Ga", 0.0, 0.5, 0.2697], ["Ga", 0.25, 0.75, 0.2697], ["Ga", 0.5, 0.0, 0.2697], ["Ga", 0.75, 0.25, 0.2697], ["Ga", 0.5, 0.5, 0.2697], ["Ga", 0.75, 0.75, 0.2697], ["As", 0.125, 0.375, 0.2247], ["As", 0.375, 0.125, 0.2247], ["As", 0.125, 0.875, 0.2247], ["As", 0.375, 0.625, 0.2247], ["As", 0.625, 0.375, 0.2247], ["As", 0.875, 0.125, 0.2247], ["As", 0.625, 0.875, 0.2247], ["As", 0.875, 0.625, 0.2247], ["Ga", 0.0, 0.25, 0.1798], ["Ga", 0.25, 0.0, 0.1798], ["Ga", 0.0, 0.75, 0.1798], ["Ga", 0.25, 0.5, 0.1798], ["Ga", 0.5, 0.25, 0.1798], ["Ga", 0.75, 0.0, 0.1798], ["Ga", 0.5, 0.75, 0.1798], ["Ga", 0.75, 0.5, 0.1798], ["As", 0.125, 0.125, 0.1348], ["As", 0.375, 0.375, 0.1348], ["As", 0.125, 0.625, 0.1348], ["As", 0.375, 0.875, 0.1348], ["As", 0.625, 0.125, 0.1348], ["As", 0.875, 0.375, 0.1348], ["As", 0.625, 0.625, 0.1348], ["As", 0.875, 0.875, 0.1348], ["Ga", 0.997, 0.0086, 0.089], ["Ga", 0.2502, 0.2442, 0.0875], ["Ga", 0.002, 0.4973, 0.0913], ["Ga", 0.2529, 0.7541, 0.0887], ["Ga", 0.5057, 0.9913, 0.0873], ["Ga", 0.7467, 0.246, 0.0874], ["Ga", 0.4979, 0.4985, 0.0903], ["Ga", 0.7486, 0.7514, 0.0908], ["As", 0.122, 0.3775, 0.0432], ["As", 0.3642, 0.0986, 0.042], ["As", 0.1199, 0.8825, 0.0452], ["As", 0.3815, 0.6269, 0.0446], ["As", 0.6084, 0.3635, 0.0438], ["As", 0.8776, 0.1283, 0.0382], ["As", 0.639, 0.8674, 0.0381], ["As", 0.8691, 0.6185, 0.05], ["Ga", 0.973, 0.2899, 0.9948], ["Ga", 0.2452, 0.9708, 0.9886], ["Ga", 0.9939, 0.7453, 0.0084], ["Ga", 0.2175, 0.5373, 0.0043], ["Ga", 0.4627, 0.2424, 0.9998], ["Ga", 0.7912, 0.9694, 0.9921], ["Ga", 0.5528, 0.6951, 0.9996], ["Ga", 0.7509, 0.4871, 0.0063], ["O", 0.3285, 0.5489, 0.6422], ["O", 0.0203, 0.5947, 0.729], ["O", 0.9455, 0.5929, 0.5172], ["O", 0.2792, 0.8295, 0.9638], ["O", 0.6403, 0.1175, 0.4786], ["O", 0.4863, 0.8702, 0.8098], ["O", 0.7946, 0.5799, 0.7515], ["O", 0.5582, 0.4095, 0.6503], ["O", 0.9056, 0.5815, 0.8317], ["O", 0.7078, 0.9771, 0.5529], ["O", 0.1838, 0.4706, 0.5725], ["Al", 0.0098, 0.2589, 0.8867], ["Al", 0.4482, 0.7551, 0.8431], ["O", 0.6277, 0.5269, 0.8159], ["O", 0.1501, 0.495, 0.8005], ["Al", 0.3449, 0.4076, 0.9307], ["Al", 0.3071, 0.6628, 0.6833], ["Al", 0.3392, 0.3323, 0.7406], ["Al", 0.5963, 0.3096, 0.9156], ["Al", 0.3144, 0.1814, 0.6604], ["Mg", 0.0664, 0.7756, 0.5607], ["O", 0.4225, 0.755, 0.6985], ["Al", 0.8974, 0.655, 0.6265], ["O", 0.8234, 0.3672, 0.8116], ["O", 0.5015, 0.6499, 0.5516], ["Mg", 0.9037, 0.9385, 0.6827], ["O", 0.4534, 0.4238, 0.7541], ["Al", 0.7759, 0.5104, 0.8034], ["O", 0.4054, 0.2635, 0.6951], ["Al", 0.0454, 0.0278, 0.8498], ["Al", 0.1582, 0.7796, 0.8585], ["O", 0.3482, 0.1015, 0.8442], ["O", 0.864, 0.4011, 0.974], ["Al", 0.2975, 0.0154, 0.8859], ["O", 0.2943, 0.2123, 0.4962], ["O", 0.0549, 0.247, 0.944], ["Al", 0.7449, 0.7397, 0.7457], ["O", 0.1785, 0.1636, 0.6845], ["Al", 0.1547, 0.5352, 0.7456], ["O", 0.0706, 0.7767, 0.906], ["O", 0.9437, 0.9948, 0.894], ["Al", 0.3533, 0.0781, 0.7879], ["O", 0.2092, 0.4064, 0.7231], ["O", 0.9418, 0.7742, 0.6553], ["O", 0.3262, 0.7716, 0.8812], ["O", 0.384, 0.7522, 0.4914], ["O", 0.4312, 0.9639, 0.9114], ["O", 0.8233, 0.9941, 0.6308], ["O", 0.4566, 0.4146, 0.5746], ["O", 0.5856, 0.9003, 0.65], ["Mg", 0.5701, 0.2712, 0.5842], ["Mg", 0.8064, 0.6868, 0.5381], ["O", 0.8638, 0.234, 0.6406], ["O", 0.3196, 0.3023, 0.9745], ["Mg", 0.2766, 0.2632, 0.8391], ["O", 0.6925, 0.9649, 0.8677], ["O", 0.6466, 0.1923, 0.8818], ["O", 0.8709, 0.9381, 0.4752], ["Al", 0.0481, 0.5218, 0.8436], ["Mg", 0.1883, 0.6775, 0.9338], ["O", 0.7288, 0.2158, 0.5741], ["O", 0.0919, 0.8936, 0.6995], ["O", 0.2973, 0.2225, 0.7769], ["O", 0.7395, 0.0359, 0.9435], ["O", 0.2472, 0.9926, 0.5396], ["Al", 0.8955, 0.514, 0.7153], ["O", 0.2412, 0.6596, 0.7341], ["O", 0.5795, 0.7221, 0.8709], ["O", 0.0068, 0.4142, 0.8812], ["Mg", 0.3585, 0.3289, 0.533], ["O", 0.9565, 0.9936, 0.8078], ["O", 0.7149, 0.0504, 0.7807], ["Al", 0.5715, 0.0395, 0.5371], ["O", 0.379, 0.4301, 0.8355], ["Al", 0.555, 0.2686, 0.6789], ["Al", 0.7001, 0.8139, 0.8579], ["O", 0.6042, 0.2881, 0.8091], ["O", 0.6621, 0.5883, 0.9734], ["Mg", 0.1082, 0.0456, 0.5715], ["Al", 0.9403, 0.8511, 0.916], ["O", 0.9321, 0.0846, 0.554], ["O", 0.4948, 0.7191, 0.9469], ["O", 0.7617, 0.7684, 0.8065], ["O", 0.9043, 0.405, 0.5795], ["O", 0.8548, 0.5232, 0.6573], ["O", 0.1017, 0.9005, 0.6032], ["Al", 0.4109, 0.4246, 0.6275], ["Mg", 0.7191, 0.8721, 0.6079], ["O", 0.3597, 0.6708, 0.8088], ["O", 0.4739, 0.1732, 0.5453], ["O", 0.0966, 0.6381, 0.9849], ["Mg", 0.0392, 0.7754, 0.7442], ["Al", 0.5864, 0.9537, 0.7806], ["O", 0.4938, 0.4279, 0.9205], ["O", 0.0278, 0.6158, 0.5958], ["Mg", 0.3456, 0.8523, 0.5532], ["Al", 0.3972, 0.822, 0.9288], ["O", 0.6592, 0.2363, 0.7181], ["Mg", 0.5767, 0.0567, 0.9131], ["Al", 0.5682, 0.8016, 0.6916], ["Al", 0.7875, 0.3386, 0.5478], ["O", 0.3065, 0.297, 0.6201], ["O", 0.1099, 0.2259, 0.5644], ["O", 0.172, 0.6086, 0.8657], ["Al", 0.2122, 0.2247, 0.9416], ["O", 0.3529, 0.0318, 0.6566], ["Al", 0.0114, 0.2403, 0.5172], ["Al", 0.1627, 0.3315, 0.6002], ["Mg", 0.2196, 0.0054, 0.7061], ["O", 0.6224, 0.849, 0.7416], ["O", 0.1715, 0.6238, 0.4783], ["O", 0.2928, 0.958, 0.7597], ["O", 0.8956, 0.0741, 0.7212], ["Al", 0.5402, 0.7155, 0.5026], ["O", 0.2372, 0.7078, 0.5647], ["O", 0.7097, 0.4046, 0.8945], ["O", 0.9065, 0.8246, 0.5497], ["Al", 0.9193, 0.3774, 0.6383], ["Mg", 0.3552, 0.7905, 0.76], ["Al", 0.5174, 0.4255, 0.8037], ["Al", 0.6233, 0.1815, 0.7694], ["O", 0.103, 0.1722, 0.8566], ["Al", 0.7977, 0.0677, 0.8916], ["Al", 0.5365, 0.5047, 0.5344], ["O", 0.2594, 0.3121, 0.8988], ["Al", 0.9042, 0.7378, 0.8297], ["O", 0.4051, 0.464, 0.4981], ["O", 0.842, 0.7743, 0.8813], ["O", 0.9246, 0.3632, 0.707], ["O", 0.1763, 0.94, 0.8594], ["O", 0.9032, 0.8491, 0.9711], ["O", 0.068, 0.1451, 0.4749], ["O", 0.6664, 0.427, 0.5434], ["Al", 0.49, 0.0124, 0.6308], ["Mg", 0.5796, 0.5854, 0.9148], ["O", 0.235, 0.0711, 0.9379], ["Al", 0.1989, 0.607, 0.6064], ["O", 0.5866, 0.5801, 0.4804], ["Mg", 0.6747, 0.5677, 0.6476], ["Mg", 0.305, 0.6047, 0.5207], ["Mg", 0.0906, 0.3014, 0.6985], ["O", 0.76, 0.6773, 0.6009], ["Mg", 0.8631, 0.4426, 0.9141], ["Al", 0.7352, 0.2943, 0.8489], ["O", 0.8531, 0.2738, 0.5017], ["Al", 0.2827, 0.5486, 0.8282], ["O", 0.8682, 0.8434, 0.7398], ["O", 0.5442, 0.1646, 0.6362], ["O", 0.0524, 0.7633, 0.8138], ["O", 0.463, 0.988, 0.497], ["Mg", 0.8279, 0.2151, 0.7017], ["Al", 0.8517, 0.9584, 0.5321], ["Al", 0.8305, 0.1233, 0.6014], ["O", 0.6774, 0.6908, 0.6912], ["O", 0.0507, 0.3959, 0.5078], ["O", 0.0732, 0.3756, 0.6412], ["O", 0.4785, 0.9609, 0.5775], ["Al", 0.3548, 0.0867, 0.5211], ["O", 0.1901, 0.7084, 0.6502], ["O", 0.2765, 0.534, 0.9491], ["Al", 0.8604, 0.9948, 0.7661], ["O", 0.5017, 0.0823, 0.7686], ["Al", 0.0178, 0.4948, 0.5532], ["Al", 0.0892, 0.8252, 0.6501], ["O", 0.8627, 0.2106, 0.8781], ["O", 0.5446, 0.2046, 0.9525], ["O", 0.6868, 0.7754, 0.5014]]}, "definitions": "The barrier for holes is the channel's valence edge less the insulator's, and that for electrons is the insulator's conduction edge less the channel's. By our own rule, the glass's valence edge passes over one filled level for every 20 anions, which in oxides usually puts it 0.2 to 0.7 eV under the highest, and with nitrogen can put it further. Its conduction edge passes over up to as many empty levels that are spread over fewer than ten atoms.", "run_times": ["r²SCAN and HSE06 on the channel's crystal in our DFT code (8 atoms): 46 s on 16 vCPUs (Intel Xeon).", "melt, quench and vibrations of the glass with PET-MAD, 6 runs (127 atoms): 1,155 to 2,069 s each on 4 vCPUs (AMD EPYC, Intel Xeon).", "r²SCAN relaxation of the glass in our DFT code, 6 runs (127 atoms): 81 to 301 s each on 16 vCPUs (AMD EPYC, Intel Xeon).", "levels of the glass in our DFT code, once with HSE06 and twice with dielectric-dependent PBE0, 6 runs (127 atoms): 262 to 543 s each on 16 vCPUs (Intel Xeon).", "melt and quench of the insulator on the channel with PET-MAD, 10 runs (255 atoms): 782 to 1,379 s each on 16 vCPUs (AMD EPYC, Intel Xeon).", "r²SCAN relaxation of the stack in our DFT code, 10 runs (255 atoms): 209 to 495 s each on 16 vCPUs (Intel Xeon)."]}